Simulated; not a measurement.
{"formula": "KSr2PuBr8", "space_group": "P2/m", "property": "effective masses", "method": {"name": "r²SCAN+rVV10 without spin–orbit coupling or phonons, as the bare bands' conductivity masses, averaged over each edge's carriers at 300 K", "program": "The DFT code and BoltzTraP2 26.3.1"}, "notes": ["A carrier's mass is the harmonic mean over directions.", "The distance to the next band is the least at one k-point, among the states within 0.1 eV of the edge.", "A density-of-states mass is that of one band with both spins which would hold as many carriers.", "The moments are held in their order, which a real crystal may have lost at 300 K. Another order, even of nearly the same energy, can halve or double a heavy mass.", "Values are capped at 50 mₑ. A heavier mass is only rough, and the interpolation's noise can make it far too light.", "In reality an actinide's 5f bands are much changed by spin–orbit coupling and by correlation, which are left out, so the figures for any edge that is made of them are only a rough guide.", "Coordinates of k are in the reciprocal axes of the conventional cell.", "The remaining notes are on the crystal's structure and ground state.", "A partly filled 5f shell has several states in r²SCAN, and a calculation can end in one that is up to 0.1 eV per atom above the lowest, with another gap and another ranking of the magnetic orders.", "r²SCAN puts the filled 5f levels of plutonium too high and the empty ones too low, so the real gap may be much wider than r²SCAN's, as it was by 1.5 to 2 eV in our tests of three dioxides.", "With spin–orbit coupling a gap in r²SCAN+rVV10 is usually too narrow, so it needn't be nearer the real one than the gap without.", "r²SCAN+rVV10 can choose the wrong magnetic order, or give one to a crystal that really has none."], "caution": "Some of these results are doubtful; see the notes after them.", "structure": {"cell": {"a": 6.782, "b": 9.324, "c": 7.016, "beta": 90.1}, "sites": [["K", "1a", 0, 0, 0], ["Sr", "2l", 0.5, 0.2457, 0.5], ["Pu", "1b", 0, 0.5, 0], ["Br", "2m", 0.2542, 0, 0.3687], ["Br", "2n", 0.2453, 0.5, 0.3426], ["Br", "4o", 0.2464, 0.2757, 0.8557]], "relaxed_in": "r²SCAN+rVV10", "starting_structure": "a calculated one from the Alexandria database"}, "values": {"electron_mass_mₑ": 35, "electron_masses_by_direction_mₑ": {"along [10−1]": 14, "along [101]": "over 50", "along b": "over 50"}, "electron_density_of_states_mass_mₑ": 12, "effective_density_of_conduction_states_at_300_K_per_cm3": 1.1e+21, "conduction_bottom_at": "zone-boundary point k = (0.5, 0, 0)", "distance_to_the_next_conduction_band_of_its_spin_eV": 0.03, "distance_to_the_conduction_bottom_of_the_other_spin_eV": 1.68, "hole_mass_mₑ": "over 50", "hole_masses_by_direction_mₑ": {"at 9° from a": "over 50", "at 9° from the normal to the ab plane": "over 50", "along b": "over 50"}, "hole_density_of_states_mass_mₑ": 19, "effective_density_of_valence_states_at_300_K_per_cm3": 2e+21, "valence_top_at": "zone-boundary point k = (0, 0.5, 0)", "distance_to_the_next_valence_band_of_its_spin_eV": 0.04, "distance_to_the_valence_top_of_the_other_spin_eV": 1.23}, "ground_state": {"method": "r²SCAN+rVV10", "program": "dft", "energy_above_hull_meV_per_atom": 74, "magnetic_order": "ferromagnetic", "kind_of_order_is_decided_in_this_method": false}, "notes_on_the_results": {"notes": ["Electrons, whose edge lies at the zone-boundary point k = (0.5, 0, 0): 13.9 mₑ along [10−1], 72 along [101] and 6300 along b, with a harmonic mean of 34.8. Their density-of-states mass, that of one band with both spins which would hold as many carriers as all their valleys do, is 12.2 mₑ. At the edge's own wavevector, the next band of its spin lies 0.05 eV higher. Among the states within 0.1 eV of the edge, that vertical distance falls to about 0.03 eV. The other spin's edge lies about 1.68 eV higher.", "The valence band comes within 0.02 eV of its top at the zone-boundary point k = (0.5, 0, 0) too.", "Holes, whose edge lies at the zone-boundary point k = (0, 0.5, 0): 280 mₑ at 9° from a, 980 at 9° from the normal to the ab plane and 23000 along b, with a harmonic mean of 650. Their band comes within 0.02 eV of that edge at the zone-boundary point k = (0.5, 0, 0), where the gap counts as direct. Their density-of-states mass, that of one band with both spins which would hold as many carriers as all their valleys do, is 18.6 mₑ. At the edge's own wavevector, the next band of its spin lies 0.09 eV lower. Among the states within 0.1 eV of the edge, that vertical distance falls to about 0.04 eV. The other spin's edge lies about 1.23 eV lower.", "HSE06 puts the valence top at Γ, so the holes' masses may differ from these.", "The gap of these bands, 1.12 eV, is well under HSE06's, 3.45, so their edges may be other states than the real ones, or have other shapes.", "The remaining notes are on the crystal's structure and ground state.", "The ground state's moments on plutonium are the spins alone, without the orbital moments that spin–orbit coupling brings. The real moments on plutonium, and their order, may be quite different, or they may vanish.", "The magnetic order is undecided, since the lowest states are too close to rank with confidence."], "on_the_method": {"known_error": "We have no test on magnets or on bands as narrow as its electrons' and holes', whose masses depend strongly on the functional, and whose real carriers often hop as small polarons."}}, "run_times": {"this_property": ["r²SCAN+rVV10 single point with band energies, 4 runs (12 atoms, 96 k-points, spin-polarised): from 59 s (bands at 40 k-points) to 4.5 min (bands at 320 k-points) on 16 vCPUs, summing to 9.8 min.", "BoltzTraP2, band interpolation and Boltzmann transport (12 atoms, 5 bands, 145 irreducible k-points): 2 s on 4 vCPUs (Intel Xeon).", "Together these used 2.6 vCPU-hours."]}}